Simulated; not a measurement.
{"formula": "Te2O3F2", "space_group": "P-1", "property": "Seebeck coefficient against doping and temperature", "of": {"carriers": "holes"}, "method": {"name": "Boltzmann equation at a constant relaxation time, on r²SCAN's bands with spin–orbit coupling and without rVV10", "program": "The DFT code and BoltzTraP2 26.3.1"}, "notes": ["BoltzTraP2 interpolated the bands from 399 k-points that symmetry leaves distinct, and misses further points near the edges by about 1 meV.", "Each mass is that of one parabolic band with as many holes and the same conductivity or Seebeck coefficient.", "The values without an axis are for grains of all orientations side by side. In so low a symmetry the axes are the conductivity's principal ones, which are found anew at each doping and temperature.", "While one sign of carrier conducts, the coefficient depends on how the relaxation time changes with energy, and not on its length. The second set of values has scattering in proportion to the density of states, which in doped crystals missed measurements by more, nearly always falling short, and sometimes had the wrong sign.", "Doping only moves the Fermi level in the static crystal's bands, which is crude at 10²¹ per cm³. Phonon drag and polarons are left out, and whether the crystal can be so doped or so heated isn't calculated.", "The remaining notes are on the crystal's structure and ground state.", "The gap in r²SCAN+rVV10 is typically 20 to 30% too narrow, by our tests."], "caution": "Some of these results are doubtful; see the notes after them.", "values": {"net_doping_per_cm3": [1e+18, 1e+19, 1e+20, 1e+21], "seebeck_coefficient_microvolt_per_K": {"300 K": [679, 482, 292, 124], "600 K": [761, 563, 365, 170], "900 K": [789, 591, 393, 193]}, "seebeck_coefficient_with_scattering_by_density_of_states_microvolt_per_K": {"300 K": [561, 365, 182, 79], "600 K": [697, 499, 305, 137], "900 K": [754, 555, 358, 170]}, "seebeck_coefficient_by_axis_microvolt_per_K": {"best conducting": {"300 K": [675, 477, 288, 124], "600 K": [759, 561, 363, 168], "900 K": [786, 587, 389, 189]}, "second": {"300 K": [677, 480, 291, 128], "600 K": [767, 569, 371, 178], "900 K": [799, 601, 402, 204]}, "third": {"300 K": [703, 505, 310, 118], "600 K": [760, 562, 364, 165], "900 K": [790, 591, 393, 193]}}, "conductivity_over_relaxation_time_1e18_per_ohm_m_s": {"300 K": [0.015, 0.15, 1.5, 13], "600 K": [0.012, 0.12, 1.2, 11], "900 K": [0.0097, 0.097, 0.96, 8.9]}, "conductivity_over_relaxation_time_by_axis_1e18_per_ohm_m_s": {"best conducting": {"300 K": [0.029, 0.29, 2.8, 24], "600 K": [0.022, 0.22, 2.2, 20], "900 K": [0.018, 0.18, 1.8, 16]}, "second": {"300 K": [0.011, 0.11, 1.0, 9.1], "600 K": [0.0084, 0.084, 0.83, 7.7], "900 K": [0.007, 0.07, 0.7, 6.6]}, "third": {"300 K": [0.0064, 0.064, 0.65, 6.2], "600 K": [0.0053, 0.053, 0.53, 4.8], "900 K": [0.0043, 0.043, 0.42, 3.9]}}, "fermi_level_below_the_valence_band_top_eV": {"300 K": [-0.13, -0.07, 0.0, 0.08], "600 K": [-0.33, -0.21, -0.09, 0.05], "900 K": [-0.55, -0.37, -0.19, 0.0]}, "conductivity_mass_in_electron_masses": {"300 K": [1.8, 1.8, 1.9, 2.1], "600 K": [2.3, 2.3, 2.4, 2.6], "900 K": [2.9, 2.9, 2.9, 3.2]}, "seebeck_mass_in_electron_masses": {"300 K": [4.2, 4.2, 4.4, 4.7], "600 K": [4.0, 4.0, 4.0, 3.7], "900 K": [3.3, 3.3, 3.3, 3.0]}, "highest_power_factor_over_relaxation_time_1e10_W_per_m_K2_s": {"300 K": 21, "600 K": 32, "900 K": 33}, "doping_at_that_power_factor_per_cm3": {"300 K": 7e+20, "600 K": 9e+20, "900 K": 1e+21}, "seebeck_coefficient_at_that_power_factor_microvolt_per_K": {"300 K": 154, "600 K": 183, "900 K": 193}, "gap_of_these_bands_eV": 3.77}, "structure": {"cell": {"a": 5.073, "b": 6.225, "c": 6.821, "alpha": 98.32, "beta": 110.6, "gamma": 92.58}, "sites": [["Te", "2i", 0.1189, 0.4026, 0.2151], ["Te", "2i", 0.364, 0.0279, 0.7552], ["O", "2i", 0.0104, 0.8726, 0.7044], ["O", "2i", 0.14, 0.6838, 0.0665], ["O", "2i", 0.3874, 0.1504, 0.0699], ["F", "2i", 0.1762, 0.4606, 0.708], ["F", "2i", 0.3897, 0.8019, 0.5224]], "relaxed_in": "r²SCAN+rVV10", "starting_structure": "a calculated one from the Materials Project"}, "ground_state": {"method": "r²SCAN+rVV10", "program": "dft", "energy_above_hull_meV_per_atom": 0, "magnetic_order": "none"}, "notes_on_the_results": {"notes": ["The bands have a gap of 3.77 eV, against a gap of 3.84 eV without spin–orbit coupling.", "Within 0.3 eV of their top, the valence bands have maxima at the zone-boundary point k = (0.5, 0.5, −0.5) (one valley), at a point near k = (−0.02, 0.12, 0.18) (2 valleys, 0.04 eV lower), at a point near k = (0.33, −0.12, 0.03) (2 valleys, 0.05 eV lower) and at a point near k = (−0.15, 0.07, 0.03) (2 valleys, 0.21 eV lower). Here k is in the reciprocal axes of the conventional cell. Valleys with a barrier of under 15 meV between them count as one.", "The highest power factor is sought among the dopings of 10¹⁷ to 10²¹ per cm³ that give the coefficient the carriers' own sign, and leave the Fermi level within 0.5 eV of the gap. At 900 K it is still rising at one of those limits."], "on_the_method": {"known_error": "In our only tests with gaps over 1 eV in r²SCAN, on three oxides and TiCoSb, whose gaps reach 2.2 eV, it fell short of all 14 measured coefficients, typically by a third."}}, "run_times": {"this_property": ["r²SCAN single point (14 atoms, 48 k-points): 10 s on 4 vCPUs (AMD EPYC).", "r²SCAN single point (14 atoms, 210 k-points): 9 s on 16 vCPUs (AMD EPYC).", "r²SCAN single point with band energies (14 atoms, 48 k-points, bands at 179 k-points): 11 s on 16 vCPUs (AMD EPYC).", "r²SCAN single point with band energies, 2 runs (14 atoms, 48 k-points): 11 s (bands at 15 k-points) and 12 s (bands at 38 k-points) on 4 vCPUs (AMD EPYC).", "r²SCAN+SOC single point with band energies, 4 runs (14 atoms, 48 k-points): from 14 s (bands at 27 k-points) to 52 s (bands at 153 k-points) on 16 vCPUs, summing to 2.1 min.", "BoltzTraP2, band interpolation and Boltzmann transport (14 atoms, 9 bands, 399 irreducible k-points): 7 s on 4 vCPUs (AMD EPYC).", "BoltzTraP2, band interpolation and search for valleys (14 atoms, 9 bands, 399 irreducible k-points): 4 s on 4 vCPUs (AMD EPYC).", "Together these used 42 vCPU-minutes."]}}